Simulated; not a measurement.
{"formula": "V8Mo4Cr", "space_group": "C2/m", "property": "magnetic ground state among collinear orders", "method": {"name": "r²SCAN", "program": "dft", "known_error": "On metals of V to Ni other than oxides and halides in our tests, it told rightly whether a magnet has a net moment or is an antiferromagnet in 82 of 96, made strong magnets' net moments 14% too large on average, and gave moments to 13 of 22 that have no magnetic order. Its competing phases and elements may have used any of our builds. Put on one zero, their energies agreed within 0.13 meV per atom in nine of ten, but about one magnetic run in fifty ended in another state."}, "notes": ["r²SCAN puts the magnetic metals Cr, Fe and Co too low in energy beside many of their compounds, so one that has been made can seem unstable, most of all where that element is among its competing phases."], "structure": {"cell": {"a": 9.028, "b": 4.306, "c": 9.795, "beta": 110.02}, "sites": [["V", "4i", 0.0794, 0, 0.7767], ["V", "4i", 0.2332, 0, 0.3073], ["V", "4i", 0.3057, 0, 0.074], ["V", "4i", 0.4585, 0, 0.6201], ["Mo", "4i", 0.1509, 0, 0.5377], ["Mo", "4i", 0.3849, 0, 0.8484], ["Cr", "2a", 0, 0, 0]], "relaxed_in": "r²SCAN", "starting_structure": "a calculated one from the Alexandria database"}, "values": {"magnetic_order": "none", "kind_of_order_is_decided_in_this_method": true, "net_moment_μB_per_formula_unit": 0.0}, "ground_state": {"method": "r²SCAN", "program": "dft", "energy_above_hull_meV_per_atom": 31}, "notes_on_the_results": {"notes": ["No lower state came from starting with parallel or opposed spins."]}}